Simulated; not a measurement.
{"formula": "Pd2Ge", "space_group": "P-62m", "property": "relaxed structure and ground state", "method": {"name": "revPBE", "program": "dft", "in_general": "The crystal is relaxed with density functional theory in a plane-wave PAW code, using revPBE, a GGA functional, with spin. DFT starts from a learned potential's guess (PET-MAD or PET-OMat) where that lies near the starting structure, and from the starting structure too where the guess goes far. A few collinear magnetic orders are tried wherever a moment survives, and the relaxation keeps the starting symmetry unless such an order lowers it. All this is at 0 K, for perfectly ordered crystals, without zero-point energy, spin–orbit coupling, a Hubbard U or long-range dispersion forces."}, "structure": {"cell": {"a": 6.794, "c": 3.535}, "sites": [["Pd", "3f", 0.3925, 0, 0], ["Pd", "3g", 0.7321, 0, 0.5], ["Ge", "1a", 0, 0, 0], ["Ge", "2d", "1/3", "2/3", 0.5]], "relaxed_in": "revPBE", "starting_structure": "a calculated one from the Materials Project", "before_relaxation": {"space_group": "P-62m", "cell": {"a": 6.693, "c": 3.498}, "sites": [["Pd", "3f", 0.3936, 0, 0], ["Pd", "3g", 0.7334, 0, 0.5], ["Ge", "1a", 0, 0, 0], ["Ge", "2d", "1/3", "2/3", 0.5]]}}, "values": {"volume_Å3_per_atom": 15.7, "density_g_per_cm3": 10.06, "formation_energy_eV_per_atom": -0.518, "band_gap_eV": 0.0, "magnetic_order": "none"}, "notes_on_the_results": {"notes": ["Relaxed Pd₂Ge: space group P-62m, 9 atoms in the primitive cell, 15.70 Å³ per atom, 10.06 g/cm³", "Neighbours: Pd1 has 5 Ge (1 at 2.67 and 4 at 2.74 Å) and 6 Pd (2 at 2.91 and 4 at 2.95 Å). Pd2 has 4 Ge (2 at 2.52 and 2 at 2.54 Å) and 6 Pd (2 at 2.91 and 4 at 2.95 Å). Ge1 has 9 Pd (6 at 2.54 and 3 at 2.67 Å) [tricapped trigonal prism]. Ge2 has 9 Pd (3 at 2.52 and 6 at 2.74 Å). The shortest Ge–Ge distance is 3.53 Å.", "Formation energy: −0.518 eV per atom, from fcc Pd (space group Fm-3m, ferromagnetic in revPBE, unlike the real metal) and Ge (space group Fd-3m).", "Magnetism: no moments. No lower state came from starting with parallel spins.", "Band gap (revPBE): none, so it is a metal. Its electrons could fill whole bands, but these overlap the next by at least 1.80 eV. The density of states at the Fermi level, averaged over about 0.1 eV, is 0.23 per eV per atom."]}, "run_times": {"this_calculation": ["revPBE single point, 5 runs (9 atoms): from 8 s (112 k-points, spin-polarised) to 21 s (896 k-points) on 4 vCPUs (Intel Xeon), summing to 66 s.", "revPBE relaxation (9 atoms, 396 k-points, 9 steps): 35 s on 4 vCPUs (Intel Xeon).", "revPBE relaxation (9 atoms, 896 k-points, 5 steps): 20 s on 16 vCPUs (Intel Xeon).", "revPBE single point with band energies (9 atoms, 396 k-points, bands at 158 k-points): 25 s on 4 vCPUs (Intel Xeon).", "Together these used 14 vCPU-minutes."]}}